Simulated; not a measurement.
{"formula": "Ti2CrPt2CuAl2", "space_group": "P-4m2", "property": "relaxed structure and formation energy", "method": {"name": "r²SCAN", "program": "dft", "known_error": "On magnetic metals in our tests, it missed measured formation enthalpies by 0.08 eV per atom and volumes by 2% on average. Its competing phases and elements may have used any of our builds. Put on one zero, their energies agreed within 0.13 meV per atom in nine of ten, but about one magnetic run in fifty ended in another state."}, "notes": ["A learned potential took the relaxation's first steps, and DFT finished it. No distortion of lower symmetry was looked for, except any that an order of spins or orbitals brings, so the crystal may be unstable against one.", "The values with spin–orbit coupling rest on a further run, with no atom moved and the spins started along c. All the others leave it out.", "The hull is built from a list of measured and predicted phases of these elements, in the same method. Most of those were relaxed by a learned potential and then loosely by DFT, which in a few left the potential's cell as it was.", "In our tests the cohesive energies of 22 transition metals missed by 0.4 eV per atom on average, and a compound carries its elements' errors in proportion.", "The states at the Fermi level are averaged over about 0.1 eV.", "A label such as Pt1 counts that element's sites, in the structure's order.", "Our list of phases has no other structure of this formula, so none was compared.", "r²SCAN puts the magnetic metals Cr, Fe and Co too low in energy beside many of their compounds, so one that has been made can seem unstable, most of all where that element is among its competing phases. In our tests, the formation energies of CoSb, Co₂P, Zr₂Co, HfCo₂, FeGe, FeSi and Cr₃Si lay about 0.1 to 0.2 eV per atom above measured ones, but those of Pt's alloys with Cr or Fe (CrPt₃, FePt, FePt₃ and Fe₃Pt) lay about as far below."], "caution": "Some of these results are doubtful; see the notes after them.", "values": {"formation_energy_eV_per_atom": -0.705, "energy_above_hull_meV_per_atom": 52, "cohesive_energy_eV_per_atom": 5.12, "band_gap_eV": 0.0, "states_at_fermi_level_per_eV_per_atom": 0.35, "unenhanced_sommerfeld_coefficient_mJ_per_K2_per_mol_of_atoms": 0.82, "density_g_per_cm3": 9.65, "volume_Å3_per_atom": 14.1, "magnetic_order": "antiferromagnetic", "kind_of_order_is_decided_in_this_method": true, "net_moment_μB_per_formula_unit": 0.0, "formation_energy_with_spin_orbit_eV_per_atom": -0.703, "band_gap_with_spin_orbit_eV": 0.0, "states_at_fermi_level_with_spin_orbit_per_eV_per_atom": 0.35, "dimensions_of_bonding": 3, "is_polar": false, "nearest_neighbours_Å": {"Ti–Cr": 2.61, "Ti–Pt": 2.61, "Cr–Al": 2.64, "Cu–Al": 2.64, "Pt–Al": 2.64}, "neighbours": {"Ti": "2 Cr at 2.61 Å, 4 Pt (2 at 2.61 and 2 at 2.66 Å), 2 Cu at 2.66 Å and 6 Al (5 at 3.03 and 1 at 3.11 Å)", "Cr": "4 Ti at 2.61 Å, 4 Al at 2.64 Å and 6 Pt (4 at 3.03 and 2 at 3.07 Å)", "Pt1": "4 Ti at 2.61 Å, 4 Al at 2.64 Å, 4 Cr at 3.03 Å and 2 Cu at 3.07 Å", "Pt2": "4 Al at 2.64 Å, 4 Ti at 2.66 Å, 4 Cu at 3.03 Å and 2 Cr at 3.07 Å", "Cu": "4 Al at 2.64 Å, 4 Ti at 2.66 Å and 6 Pt (4 at 3.03 and 2 at 3.07 Å)", "Al": "2 Cr at 2.64 Å, 4 Pt at 2.64 Å, 2 Cu at 2.64 Å and 6 Ti (5 at 3.03 and 1 at 3.11 Å)"}, "lowest_mixture_of_other_formulas": [{"formula": "TiPtCuAl", "space_group": "F-43m", "share_of_atoms": 0.5, "formation_energy_eV_per_atom": -0.77, "structure_is_from": "OQMD"}, {"formula": "TiPtAl", "space_group": "P-62c", "share_of_atoms": 0.375, "formation_energy_eV_per_atom": -0.994, "structure_is_by_analogy": true}, {"formula": "Cr", "share_of_atoms": 0.125}], "energy_above_that_mixture_meV_per_atom": 52}, "structure": {"cell": {"a": 4.284, "c": 6.147}, "sites": [["Ti", "2g", 0, 0.5, 0.2437], ["Cr", "1a", 0, 0, 0], ["Pt", "1b", 0.5, 0.5, 0], ["Pt", "1d", 0, 0, 0.5], ["Cu", "1c", 0.5, 0.5, 0.5], ["Al", "2g", 0, 0.5, 0.75]], "relaxed_in": "r²SCAN", "before_relaxation": {"source": "a calculated one from the Open Quantum Materials Database", "space_group": "P-4m2", "cell": {"a": 4.306, "c": 6.164}, "sites": [["Ti", "2g", 0, 0.5, 0.2411], ["Cr", "1a", 0, 0, 0], ["Pt", "1b", 0.5, 0.5, 0], ["Pt", "1d", 0, 0, 0.5], ["Cu", "1c", 0.5, 0.5, 0.5], ["Al", "2g", 0, 0.5, 0.7495]]}}, "notes_on_the_results": {"notes": ["The formation energy is relative to ω-Ti (lower in r²SCAN than its usual form), antiferromagnetic bcc Cr, fcc Pt, fcc Cu and fcc Al.", "Only some starts reach its moments, and DFT often gives such a metal moments that the real one lacks, so this one's may not be real."]}, "run_times": {"relaxation_and_ground_state": ["The learned potential PET-OMat, first guess at the structure, which DFT may not use (8 atoms): 7 s on 4 vCPUs (AMD EPYC).", "r²SCAN single point, 16 runs: from 11 s (8 atoms, 400 k-points, light settings) to 63 s (16 atoms, 200 k-points, spin-polarised, light settings) on 4 vCPUs (AMD EPYC), summing to 7.5 min.", "r²SCAN single point, 6 runs (16 atoms, spin-polarised): from 14 s (200 k-points, light settings) to 43 s (250 k-points, light settings) on 16 vCPUs (AMD EPYC), summing to 2.4 min.", "r²SCAN relaxation (8 atoms, 360 k-points, 4 steps): 21 s on 4 vCPUs (AMD EPYC).", "r²SCAN relaxation, 2 runs (spin-polarised): 18 s (8 atoms, 294 k-points, 7 steps) and 28 s (16 atoms, 243 k-points, 4 steps) on 16 vCPUs (AMD EPYC).", "r²SCAN single point with band energies (16 atoms, 384 k-points, bands at 121 k-points, spin-polarised): 48 s on 16 vCPUs (AMD EPYC).", "r²SCAN single point with density of states (16 atoms, 147 k-points, 1,176-point k-mesh for the density of states, spin-polarised): 35 s on 16 vCPUs (AMD EPYC).", "r²SCAN+SOC single point with density of states (16 atoms, 147 k-points, 1,176-point k-mesh for the density of states): 88 s on 16 vCPUs (AMD EPYC).", "Together these used 2.1 vCPU-hours."]}}